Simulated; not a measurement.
{"formula": "CuRhTeO6", "space_group": "C2/c", "property": "Bader charges", "method": {"name": "r²SCAN+U (U = 3 eV on Cu), with Bader's analysis of the density", "program": "our DFT code", "known_error": "In our tests on over 100 crystals, our DFT code's and VASP's mean charges of an element differed by 0.01 e in the median, and by about 0.3 e at most, in perchlorates, where our DFT code's match a calculation with all the electrons."}, "notes": ["Sites are numbered by element in the order of the structure's list, and are given only where an element's atoms differ by 0.05 e or more.", "A Bader charge is not an oxidation state: in a salt it's usually smaller, and in an alloy it also counts how the atoms share the space.", "Our own script averages the atoms' charges, and gives any maximum of the density on a bond between two like atoms of a non-metal or metalloid to those atoms.", "Electrons between the atoms, as in an electride, count as an atom's unless the density has a maximum there.", "The values leave out spin–orbit coupling.", "The remaining notes are on the crystal's structure and ground state.", "The magnetic orders were compared without spin–orbit coupling, which is strong on Rh, and can change which is lowest.", "r²SCAN+U can choose the wrong magnetic order, or give one to a crystal that really has none.", "With a U, an order of the d orbitals can distort a crystal far more than it really does."], "caution": "The crystal's structure or ground state is in some doubt; see the notes after the results.", "values": {"mean_charges_e": {"Cu": 1.34, "Rh": 1.64, "Te": 3.33, "O": -1.05}, "charges_of_unlike_sites_e": {"O1": -1.02, "O2": -1.07, "O3": -1.07}, "mean_basin_volumes_Å3": {"Cu": 9.6, "Rh": 10.8, "Te": 8.8, "O": 11.8}}, "structure": {"cell": {"a": 5.243, "b": 8.639, "c": 8.883, "beta": 95.62}, "sites": [["Cu", "4a", 0, 0, 0], ["Rh", "4e", 0, 0.3296, 0.25], ["Te", "4e", 0, 0.666, 0.25], ["O", "8f", 0.1302, 0.4991, 0.1341], ["O", "8f", 0.1573, 0.1778, 0.6311], ["O", "8f", 0.1666, 0.169, 0.1295]], "relaxed_in": "r²SCAN+U (U = 3 eV on Cu)", "starting_structure": "a calculated one from the Alexandria database"}, "ground_state": {"method": "r²SCAN+U", "program": "our DFT code", "energy_above_hull_meV_per_atom": 79, "magnetic_order": "ferromagnetic", "kind_of_order_is_decided_in_this_method": false}, "notes_on_the_results": {"notes": ["The remaining notes are on the crystal's structure and ground state.", "The crystal's relaxation began in space group P-31c with 18 atoms in the primitive cell, and didn't keep that symmetry.", "The magnetic order is undecided, since the lowest states are too close to rank with confidence.", "The crystal comes out as a metal with its U, which suits insulators: a U favours moments, and an order of charges or orbitals that would open a gap can be missed."]}, "run_times": {"this_property": ["Our DFT code, r²SCAN+U single point with Bader charges (18 atoms, 768 k-points, spin-polarised): 2.1 min on 16 vCPUs (AMD EPYC)."]}}